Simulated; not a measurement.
{"material": "amorphous SiO₂/largely crystalline HfO₂ with an oxide layer of 75% Tl and 25% La", "family": "dipole layers between amorphous silica and largely crystalline hafnia", "design": {"dopant": "Tl", "codopant": "La", "share": 25}, "added_cations_1e14_per_cm2": {"La": 1.81, "Tl": 5.44}, "method": "Learned potentials made this structure. NEP89 quenched the two films, and PET-MAD relaxed them, and then, with every mass set to 25 u, melted the middle of the stack at 5000 K, held it at 3200 K for 4.5 ps, cooled it to 1400 K in 9 ps and then to 100 K, and relaxed it. r²SCAN at 500 eV (PAW, Γ point, dipole correction) then relaxed it for up to 12 steps, towards 0.12 eV/Å. Atoms tagged 0 stayed where the potentials put them, and those tagged 2 moved as one body. The undoped stacks' and crystalline oxides' values were calculated beforehand in the DFT code, with the same PAW files. A threshold shift is the vacuum step of a blank, which is the same stack with a layer of HfO₂, less this stack's.", "check_against_measurements": "This method missed its check: for six elements, differences between mean shifts were 0.32 V off, where 0.25 was allowed and predicting no change gives 0.44. That supports a large change's direction, and not its size. The other quantities are unchecked. No measured shift was compared for Tl.", "limits": "There is no silicon channel, gate metal or fixed charge, and the layer was put at the interface by hand. The potentials have no explicit long-range electrostatics. PET-MAD's energies favour large dipoles more than r²SCAN's do, so it probably exaggerates differences between layers. The slab's free faces can set its gap. The melt's height is fixed by an assumed volume for each oxide, which the added thickness mostly repeats.", "note": "This is one small glass. Its step scatters from glass to glass by 0.6 to 1.2 V, depending on the layer, so only the mean of many is a prediction. A state's shares are as the DFT code divides it among the atoms, and another division would give other shares.", "zero_of_the_shifts": "The blank only adds HfO₂ to HfO₂, which should shift nothing, yet its vacuum step lies 0.26 ± 0.05 V from that of the stack with no layer, for an unknown cause. So the zero of these shifts is unsure by about that much, and those from the blank were mostly more negative than the measured ones.", "threshold_shift_of_all_cells_V": {"mean": -1.09, "standard_error": 0.087, "cells": 125, "mean_from_the_stack_with_no_layer": -0.82}, "r2SCAN": {"vacuum_step_hafnia_less_silica_eV": 0.237, "slab_gap_eV": 2.741, "highest_filled_state_shares": {"Si": 0.0, "O": 0.8, "Hf": 0.04, "Tl": 0.13, "La": 0.02}, "lowest_empty_state_shares": {"Si": 0.05, "O": 0.32, "Hf": 0.0, "Tl": 0.62, "La": 0.0}, "threshold_shift_V": -1.711, "largest_force_left_eV_per_angstrom": 0.094, "dopants": {"La": {"effective_coordination_number": 5.94, "oxygen_bond_angstrom": 2.396, "share_of_its_oxygens_on_Si": 0.0, "share_of_its_oxygens_on_Hf": 1.0}, "Tl": {"effective_coordination_number": 3.82, "oxygen_bond_angstrom": 2.603, "share_of_its_oxygens_on_Si": 0.5, "share_of_its_oxygens_on_Hf": 0.5}}, "Si_O_Si_bridges": 48, "oxygens_on_one_Si": 1, "O_O_bonds": 0}, "structure_from_the_learned_potentials": {"cell_angstrom": [10.5, 10.5, 29.0], "elements": "Si Si O O O O O Si O O Si O O O Si O O O Si O O Si Si O O O O Si O O O O Si O Si O Si O Si O O O O O Si O Si Si Si O O Si Si O O O O O O Si O O O O O Si O Si Si O Si O O O O Hf O Hf Hf Hf O O O O O O Hf Hf Hf O O O Hf Hf Hf O O O O O Hf O O O O Hf Hf O O Hf O Hf O O O Hf Hf O O O Hf Hf O O Hf O Hf Hf O Hf O Hf O O O O O O O O O O O O O Tl La O Tl Tl Tl Tl La Tl O O O O", "tags": "00011101010000001100100100011011000111101101111110000000010110110001011022212212211211211212211211212222111122221212121212111122212211111111222211111111111111", "positions_angstrom": [[7.484, 8.54, 6.071], [7.099, 0.85, 6.059], [1.597, 6.34, 5.728], [5.465, 0.538, 11.72], [2.839, 5.056, 12.126], [5.454, 4.387, 12.024], [4.735, 9.194, 8.737], [1.882, 9.035, 11.498], [6.748, 2.186, 5.193], [8.283, 0.145, 11.393], [2.865, 2.581, 6.196], [6.34, 3.605, 7.303], [8.898, 7.745, 6.117], [1.711, 3.65, 5.759], [1.023, 4.974, 6.37], [5.766, 0.5, 6.959], [4.17, 7.314, 17.862], [8.033, 4.873, 11.972], [5.43, 6.338, 5.834], [4.28, 2.982, 5.556], [7.064, 2.513, 10.964], [6.027, 9.98, 8.209], [9.657, 0.68, 7.889], [9.982, 3.211, 11.665], [5.428, 6.012, 7.449], [2.886, 7.628, 7.685], [1.308, 4.886, 7.972], [3.923, 3.924, 11.645], [1.334, 6.273, 10.234], [9.919, 5.189, 6.178], [6.665, 0.322, 9.421], [0.172, 5.658, 12.478], [6.574, 5.019, 8.086], [10.076, 2.051, 8.684], [5.82, 3.424, 5.762], [1.61, 3.132, 10.005], [6.875, 0.889, 10.915], [3.643, 2.417, 12.293], [1.589, 6.105, 11.822], [6.456, 7.503, 5.405], [3.508, 1.207, 9.996], [9.919, 4.501, 9.607], [7.07, 8.876, 7.619], [2.033, 7.615, 12.329], [6.836, 4.12, 11.155], [6.634, 4.852, 9.699], [9.544, 4.435, 12.582], [3.86, 0.937, 11.558], [9.811, 10.464, 10.707], [3.097, 2.569, 7.795], [2.08, 8.963, 5.599], [1.762, 10.338, 6.43], [2.645, 7.499, 6.081], [8.332, 1.097, 7.079], [2.472, 10.2, 7.873], [7.482, 9.965, 5.259], [10.321, 6.966, 8.129], [2.496, 8.756, 10.044], [4.007, 6.961, 5.391], [0.429, 5.629, 9.067], [2.856, 10.243, 12.11], [2.395, 1.121, 5.675], [9.5, 10.067, 9.121], [4.008, 3.752, 10.028], [0.201, 0.15, 6.759], [9.241, 6.435, 7.008], [7.943, 5.784, 7.699], [0.01, 2.799, 10.131], [3.154, 8.936, 8.607], [0.242, 9.283, 11.413], [2.993, 2.643, 9.375], [5.884, 4.93, 5.107], [5.526, 4.175, 21.877], [5.528, 7.675, 21.87], [8.053, 0.681, 22.071], [2.762, 5.967, 18.583], [8.05, 7.68, 22.068], [4.269, 0.675, 23.454], [5.283, 0.678, 19.79], [9.519, 4.177, 23.466], [2.799, 7.672, 22.061], [6.644, 9.385, 20.216], [5.454, 6.401, 14.949], [0.279, 0.688, 21.873], [3.847, 4.291, 18.005], [9.19, 3.909, 18.496], [4.271, 4.173, 23.46], [9.549, 3.773, 16.115], [5.603, 7.779, 16.311], [5.559, 2.427, 23.834], [9.456, 4.053, 14.125], [0.275, 4.175, 21.883], [9.519, 7.678, 23.455], [8.092, 5.876, 18.52], [0.201, 4.322, 19.795], [3.12, 2.421, 23.889], [1.528, 9.387, 20.233], [1.15, 2.502, 20.165], [0.311, 9.43, 23.817], [9.474, 5.965, 20.02], [1.688, 9.426, 22.35], [0.277, 7.674, 21.872], [2.803, 0.678, 22.064], [3.12, 9.423, 23.875], [1.497, 7.54, 18.13], [0.311, 0.536, 19.792], [7.688, 2.44, 18.351], [9.581, 9.39, 19.853], [8.37, 5.933, 23.888], [9.523, 0.679, 23.458], [5.53, 0.685, 21.875], [1.684, 2.425, 22.363], [9.282, 7.533, 18.094], [5.559, 9.426, 23.822], [1.362, 4.51, 18.195], [6.935, 5.928, 22.36], [2.399, 2.606, 17.831], [8.051, 4.178, 22.08], [6.354, 0.865, 18.096], [3.121, 5.928, 23.886], [5.369, 7.636, 19.719], [6.938, 9.43, 22.358], [6.65, 7.421, 18.15], [6.628, 2.466, 20.22], [0.148, 7.71, 19.681], [7.225, 8.866, 15.977], [4.268, 7.672, 23.45], [1.683, 5.922, 22.362], [8.372, 9.428, 23.886], [5.176, 4.108, 19.672], [0.31, 5.93, 23.834], [6.935, 2.429, 22.365], [6.572, 4.242, 18.221], [4.28, 9.498, 19.362], [8.59, 5.486, 16.524], [4.052, 2.261, 19.512], [3.406, 1.608, 16.513], [1.458, 0.781, 18.177], [1.506, 5.954, 20.266], [8.161, 2.45, 16.392], [8.372, 2.428, 23.893], [5.559, 5.926, 23.826], [0.311, 2.425, 23.837], [2.8, 4.174, 22.077], [0.857, 2.909, 16.355], [5.61, 0.695, 15.36], [8.019, 9.531, 18.163], [9.116, 1.194, 18.894], [5.281, 7.239, 12.877], [1.697, 1.388, 14.73], [9.467, 7.539, 15.533], [5.496, 4.061, 15.777], [2.8, 9.448, 17.593], [8.274, 7.489, 10.138], [4.169, 5.918, 20.045], [6.712, 5.941, 20.215], [0.247, 1.218, 10.826], [4.314, 9.18, 15.845]]}, "structure_after_r2SCAN": {"cell_angstrom": [10.5, 10.5, 29.0], "elements": "Si Si O O O O O Si O O Si O O O Si O O O Si O O Si Si O O O O Si O O O O Si O Si O Si O Si O O O O O Si O Si Si Si O O Si Si O O O O O O Si O O O O O Si O Si Si O Si O O O O Hf O Hf Hf Hf O O O O O O Hf Hf Hf O O O Hf Hf Hf O O O O O Hf O O O O Hf Hf O O Hf O Hf O O O Hf Hf O O O Hf Hf O O Hf O Hf Hf O Hf O Hf O O O O O O O O O O O O O Tl La O Tl Tl Tl Tl La Tl O O O O", "tags": "00011101010000001100100100011011000111101101111110000000010110110001011022212212211211211212211211212222111122221212121212111122212211111111222211111111111111", "positions_angstrom": [[7.484, 8.54, 6.071], [7.099, 0.85, 6.059], [1.597, 6.34, 5.728], [5.441, 0.54, 11.707], [2.801, 5.058, 12.124], [5.425, 4.395, 12.018], [4.735, 9.194, 8.737], [1.868, 9.045, 11.494], [6.748, 2.186, 5.193], [8.248, 0.14, 11.386], [2.865, 2.581, 6.196], [6.34, 3.605, 7.303], [8.898, 7.745, 6.117], [1.711, 3.65, 5.759], [1.023, 4.974, 6.37], [5.766, 0.5, 6.959], [3.459, 7.531, 17.695], [7.999, 4.937, 11.866], [5.43, 6.338, 5.834], [4.28, 2.982, 5.556], [7.041, 2.519, 10.954], [6.027, 9.98, 8.209], [9.657, 0.68, 7.889], [9.955, 3.256, 11.672], [5.428, 6.012, 7.449], [2.886, 7.628, 7.685], [1.308, 4.886, 7.972], [3.892, 3.934, 11.647], [1.323, 6.268, 10.229], [9.919, 5.189, 6.178], [6.645, 0.343, 9.411], [0.129, 5.693, 12.457], [6.574, 5.019, 8.086], [10.076, 2.051, 8.684], [5.82, 3.424, 5.762], [1.59, 3.124, 10.004], [6.848, 0.892, 10.914], [3.618, 2.429, 12.282], [1.566, 6.116, 11.822], [6.456, 7.503, 5.405], [3.494, 1.213, 9.996], [9.906, 4.501, 9.586], [7.07, 8.876, 7.619], [2.016, 7.624, 12.316], [6.788, 4.12, 11.136], [6.582, 4.853, 9.686], [9.476, 4.493, 12.555], [3.838, 0.947, 11.564], [9.779, 10.471, 10.706], [3.097, 2.569, 7.795], [2.08, 8.963, 5.599], [1.762, 10.338, 6.43], [2.645, 7.499, 6.081], [8.332, 1.097, 7.079], [2.472, 10.2, 7.873], [7.482, 9.965, 5.259], [10.321, 6.966, 8.129], [2.498, 8.76, 10.044], [4.007, 6.961, 5.391], [0.42, 5.633, 9.06], [2.832, 10.255, 12.106], [2.395, 1.121, 5.675], [9.493, 10.08, 9.117], [3.977, 3.769, 10.026], [0.201, 0.15, 6.759], [9.241, 6.435, 7.008], [7.943, 5.784, 7.699], [-0.012, 2.81, 10.142], [3.154, 8.936, 8.607], [0.232, 9.295, 11.392], [2.978, 2.646, 9.38], [5.884, 4.93, 5.107], [4.81, 4.415, 21.712], [4.813, 7.916, 21.706], [7.338, 0.922, 21.906], [2.049, 6.205, 18.433], [7.335, 7.92, 21.903], [3.554, 0.915, 23.29], [4.588, 0.917, 19.633], [8.804, 4.418, 23.301], [2.084, 7.912, 21.896], [5.941, 9.626, 20.046], [4.8, 6.622, 14.764], [-0.437, 0.928, 21.708], [3.135, 4.526, 17.894], [8.479, 4.131, 18.347], [3.555, 4.414, 23.295], [8.953, 3.975, 16.078], [4.871, 7.99, 16.148], [4.844, 2.668, 23.669], [9.213, 4.197, 14.084], [-0.44, 4.416, 21.718], [8.804, 7.919, 23.29], [7.385, 6.114, 18.339], [-0.506, 4.571, 19.634], [2.404, 2.661, 23.724], [0.806, 9.612, 20.059], [0.445, 2.747, 19.974], [-0.404, 9.67, 23.652], [8.754, 6.205, 19.838], [0.972, 9.666, 22.185], [-0.438, 7.914, 21.708], [2.088, 0.919, 21.899], [2.405, 9.664, 23.71], [0.784, 7.767, 17.968], [-0.404, 0.772, 19.63], [6.976, 2.661, 18.173], [8.861, 9.628, 19.69], [7.654, 6.174, 23.723], [8.807, 0.92, 23.293], [4.815, 0.926, 21.71], [0.968, 2.666, 22.198], [8.582, 7.775, 17.905], [4.844, 9.667, 23.657], [0.623, 4.768, 18.001], [6.22, 6.168, 22.195], [1.713, 2.825, 17.746], [7.336, 4.419, 21.915], [5.646, 1.099, 17.911], [2.406, 6.168, 23.721], [4.659, 7.882, 19.566], [6.223, 9.67, 22.193], [5.939, 7.658, 17.985], [5.943, 2.705, 20.046], [-0.568, 7.953, 19.52], [6.51, 9.042, 15.769], [3.553, 7.913, 23.285], [0.968, 6.163, 22.197], [7.657, 9.669, 23.721], [4.493, 4.373, 19.533], [-0.406, 6.17, 23.669], [6.22, 2.67, 22.2], [5.862, 4.477, 18.037], [3.581, 9.73, 19.218], [7.938, 5.704, 16.35], [3.363, 2.497, 19.394], [2.787, 1.9, 16.428], [0.798, 0.98, 18.053], [0.792, 6.187, 20.098], [7.487, 2.724, 16.216], [7.656, 2.668, 23.729], [4.844, 6.167, 23.662], [-0.404, 2.665, 23.672], [2.084, 4.415, 21.912], [0.201, 3.015, 16.29], [4.983, 0.867, 15.205], [7.303, 9.756, 18.01], [8.422, 1.421, 18.68], [5.359, 7.342, 12.773], [1.192, 1.696, 14.581], [8.678, 7.737, 15.358], [4.69, 4.208, 15.702], [2.088, 9.656, 17.463], [8.314, 7.342, 10.41], [3.457, 6.177, 19.9], [5.997, 6.154, 20.035], [0.189, 1.242, 10.847], [3.617, 9.417, 15.71]]}, "run_times": ["melt and quench of 2 cells with the learned potential PET-MAD, 64 runs (158 atoms): 2,806 to 4,915 s each on 4 vCPUs (AMD EPYC, Intel Xeon).", "r²SCAN relaxation, 125 runs (158 atoms): 82 to 870 s each on 16 vCPUs (AMD EPYC, Intel Xeon).", "HSE06 single point, 4 runs (158 atoms): 416 to 994 s each on 16 vCPUs (AMD EPYC, Intel Xeon)."]}